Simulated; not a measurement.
{"formula": "V3IrPt2", "space_group": "Imma", "property": "magnetic moments under pressure", "method": {"name": "r²SCAN, from cells of slightly less and more volume with the shape and atoms relaxed, at 0 K", "program": "dft", "known_error": "In our tests of r²SCAN on three strongly magnetic metals, the net moment's fall with pressure was within 12% of the measured one in two of them, but three times too small in YFe₂, and in 29 crystals whose d ln m/d ln V was 1 or more, another meta-GGA found no magnetic order in half, and typically differed by a factor of two in the rest."}, "notes": ["The values leave out spin–orbit coupling.", "The remaining notes are on the crystal's structure and ground state.", "r²SCAN can give a metal moments that are too large, or that the real one lacks, and can choose the wrong order."], "structure": {"cell": {"a": 3.843, "b": 7.59, "c": 11.521}, "sites": [["V", "4a", 0, 0, 0], ["V", "8h", 0, 0.0075, 0.3314], ["Ir", "4e", 0, 0.25, 0.1657], ["Pt", "4e", 0, 0.25, 0.5021], ["Pt", "4e", 0, 0.25, 0.8322]], "relaxed_in": "r²SCAN", "starting_structure": "a calculated one from the Alexandria database"}, "values": {"log_moment_slope_with_log_volume": 6.11, "hydrostatic_bulk_modulus_GPa": 238}, "ground_state": {"method": "r²SCAN", "program": "dft", "energy_above_hull_meV_per_atom": 32, "magnetic_order": "ferrimagnetic", "kind_of_order_is_decided_in_this_method": false}, "notes_on_the_results": {"notes": ["With 2% less and more volume (steps of 0.02 in ln V), and the shape and atoms relaxed, in the same magnetic order, the pressure changes by +4.99 and −4.53 GPa, which is a bulk modulus of 238 GPa. Each 1% of volume changes a by 0.35%, b by 0.31% and c by 0.34%.", "The integral of the spin density's size, which is 0.49 μB per atom, changes by −13.01% when squeezed and by +11.43% when stretched, so d ln m/d ln V is 6.11. The net moment changes by −0.038 and +0.026 μB per formula unit."]}, "run_times": {"this_property": ["r²SCAN relaxation in a fixed cell, 6 runs (12 atoms, 540 k-points, spin-polarised): from 21 s (2 steps) to 87 s (4 steps) on 16 vCPUs, summing to 6.1 min."]}}